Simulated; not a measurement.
{"formula": "MgTi2Co2", "space_group": "P4/mbm", "property": "magnetic ordering temperature, exchange couplings and magnons", "method": {"name": "r²SCAN linear response, with a classical Monte Carlo", "program": "The DFT code and UppASD 6.0.2"}, "notes": ["The spins are turned slightly, with all the electrons free to relax, and the energy is mapped on E = −Σ J e·e over pairs of unit vectors, so a positive J favours parallel spins.", "The model leaves out anisotropy, which can hold a collinear order against a small gain.", "The Curie–Weiss temperature is much rougher than an ordering temperature, and can have the wrong sign where couplings compete.", "A coupling's neighbours are the number of such pairs that an atom of its first site has, on average.", "The remaining notes are on the crystal's structure and ground state.", "r²SCAN puts the magnetic metals Cr, Fe and Co too low in energy beside many of their compounds, so one that has been made can seem unstable, most of all where that element is among its competing phases."], "caution": "Some of these results are doubtful; see the notes after them.", "structure": {"cell": {"a": 7.088, "c": 2.86}, "sites": [["Mg", "2a", 0, 0, 0], ["Ti", "4h", 0.1531, 0.6531, 0.5], ["Co", "4g", 0.3622, 0.8622, 0]], "relaxed_in": "r²SCAN", "starting_structure": "a calculated one from the Alexandria database"}, "values": {"neel_temperature_K": null, "mean_field_temperature_K": null, "curie_weiss_temperature_K": -65, "model_keeps_the_order": false, "magnon_bandwidth_meV": null, "mean_spins_by_hirshfeld_partitioning_μB": {"Co": 0.67}, "chief_couplings": [{"pair": "Co–Co", "distance_Å": 2.76, "neighbours": 0.5, "spins": "parallel", "J_meV": 6.44}, {"pair": "Co–Co", "distance_Å": 2.76, "neighbours": 0.5, "spins": "parallel", "J_meV": 4.82}, {"pair": "Co–Co", "distance_Å": 2.86, "neighbours": 2, "spins": "opposed", "J_meV": -4.37}, {"pair": "Co–Co", "distance_Å": 3.88, "neighbours": 2, "spins": "opposed", "J_meV": -3.3}, {"pair": "Co–Co", "distance_Å": 3.88, "neighbours": 2, "spins": "parallel", "J_meV": -2.35}, {"pair": "Co–Co", "distance_Å": 3.98, "neighbours": 2, "spins": "opposed", "J_meV": -2.86}, {"pair": "Co–Co", "distance_Å": 4.82, "neighbours": 8, "spins": "half opposed", "J_meV": -0.95}, {"pair": "Co–Co", "distance_Å": 5.72, "neighbours": 2, "spins": "parallel", "J_meV": 4.32}, {"pair": "Co–Co", "distance_Å": 7.26, "neighbours": 0.5, "spins": "parallel", "J_meV": -1.03}, {"pair": "Co–Co", "distance_Å": 7.26, "neighbours": 0.5, "spins": "parallel", "J_meV": 0.03}]}, "ground_state": {"method": "r²SCAN", "program": "dft", "energy_above_hull_meV_per_atom": 184, "magnetic_order": "antiferromagnetic"}, "notes_on_the_results": {"notes": ["The state that began with all its spins parallel has lost its moments, and lies 5.1 meV per spin above this order in r²SCAN, which is far less than parallel spins do in the model. So its spins don't follow the model, and none of these values can be relied on.", "In this calculation it is a metal. The spins of Co are given the atoms' own moments, by Hirshfeld's partitioning, since the DFT code's figure for the moment that turns with each is much smaller, or of the other sign. The magnons depend on that choice, and are rough.", "All of one atom's couplings add up to: Co +32.1 meV. In such a sum each counts as positive where it favours this order. The model fades them out between 12 and 24 Å, and each sum is of the faded ones, though the chief couplings are given whole. Pairs that the crystal's symmetry relates have different couplings in this order, which no Heisenberg model on a rigid lattice would give. The couplings are therefore averaged, and then add up to: Co +30.0 meV. In the model, parallel spins lie 23 meV per spin above this order, with the structure held.", "Cooled in UppASD, the model ends in a spiral or canted state, 0.74 meV per spin below this order. That gain is 4.7% of the cooled state's energy. In that state the Co–Co pairs at 3.88 Å that are parallel in this order have a mean cosine of −0.83, and the Co–Co pairs at 4.82 Å that are opposed in this order have a mean cosine of +0.83. That is for the averaged couplings. With those that were calculated, a small turn lowers this order's energy.", "In a classical Monte Carlo (UppASD) the cooled state orders at 69 K, against 122 K in mean field. Since that state isn't the collinear order that was calculated, neither of its temperatures is given as a value. Couplings from small turns may not hold so far from the calculated order, so they suggest only that turning some spins would lower it. Moments this small change their size as they turn, which the model leaves out, so the temperatures may be wrong by a factor of two or more.", "The response is on a k-mesh of 375 points, with a smearing of 0.1 eV.", "A metal's distant couplings converge slowly. In our test on 142 metals of up to 16 atoms, by the force theorem, a k-mesh 1.5 times as fine, with the couplings faded out by 36 Å, changed the mean-field temperature by a median 1%. It changed those stiffnesses and magnon speeds that we would give as values by a median 3%, and one in ten by over 14%, and it reversed the order's stability against small turns in 9 of the metals.", "The remaining notes are on the crystal's structure and ground state.", "DFT often gives a metal weak moments that the real one lacks, so this one's may not be real."]}, "run_times": {"this_property": ["r²SCAN single point (20 atoms, 48 k-points, spin-polarised, light settings): 25 s on 4 vCPUs (AMD EPYC).", "r²SCAN single point with exchange couplings (20 atoms, 375 k-points, spin-polarised): 59 min on 16 vCPUs (Intel Xeon).", "UppASD, classical Heisenberg Monte Carlo temperature scan with the model's ground state (8 spins and 6,556 couplings per cell, supercells of some thousands of spins): 5.2 min on 4 vCPUs (Intel Xeon).", "Together these used 16 vCPU-hours."]}}